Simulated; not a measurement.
{"formula": "Y4IrIn", "space_group": "F-43m", "property": "vacancy", "of": {"defect": "Y vacancy", "site": ["Y", "24f", 0.3093, 0, 0], "charge": 0}, "method": {"name": "r²SCAN supercell, relaxed in a fixed cell", "program": "dft", "known_error": "In 25 pure metals the vacancy's energy was 0.3 eV from the measured one on average and up to 1.1 eV off; no alloy or metallic compound was checked, and of magnetic compounds only two oxides, whose O vacancies were 0.3 and 0.9 eV too high."}, "notes": ["It is in a ferromagnetic supercell of 48 atoms that repeats every 9.7 Å.", "In the compound the chemical potential of Y is at most its element's, and wherever it is lower, the vacancy costs less by as much.", "An element's sites are numbered in the order in which the structure lists them.", "The values leave out spin–orbit coupling."], "caution": "The crystal's structure or ground state is in some doubt; see the notes after the results.", "values": {"formation_energy_with_its_atom_put_in_its_element_eV": 2.01, "the_same_with_no_atom_moved_eV": 2.25, "element_as": "hcp Y (space group P6_3/mmc, ferromagnetic in r²SCAN, unlike the real metal; the moments lower that metal by about 40 meV per Y atom)", "change_of_net_moment_muB": -0.4}, "structure": {"cell": {"a": 13.688}, "sites": [["Y", "16e", 0.0987, 0.0987, 0.0987], ["Y", "24f", 0.3093, 0, 0], ["Y", "24g", 0.5581, 0.25, 0.25], ["Ir", "16e", 0.8907, 0.8907, 0.8907], ["In", "16e", 0.333, 0.333, 0.333]], "relaxed_in": "r²SCAN", "starting_structure": "a calculated one from the Materials Project"}, "ground_state": {"method": "r²SCAN", "program": "dft", "energy_above_hull_meV_per_atom": 7, "magnetic_order": "ferromagnetic", "kind_of_order_is_decided_in_this_method": false}, "notes_on_the_results": {"notes": ["Of the sites that DFT relaxed, the cheapest is Y2.", "Relaxing moves the nearest atoms: 2 In by under 0.01 Å; 10 Y by between 0.12 Å inwards and 0.01 Å outwards; 2 Ir by 0.15 Å outwards.", "A learned potential (PET-OMat) gave DFT its first guesses, and found no other low minimum by pushing the atoms around this vacancy. Also relaxed: Y1, 0.97 eV higher (its largest move is Y's 0.53 Å and its shortest new contact is Ir–Y at 3.03 Å); Y3, 1.21 eV higher (its largest move is Ir's 0.13 Å). That comparison is only on the relaxation's coarser k-points.", "The remaining notes are on the crystal's structure and ground state.", "DFT often gives a metal weak moments that the real one lacks, so this one's may not be real.", "The moments vanish in a run with spin–orbit coupling, so the magnetic order that is given may exist only without it."]}, "run_times": {"this_property": ["The learned potential PET-OMat, relaxations of a supercell with a vacancy (47 atoms, 3 defect positions): 39 s on 16 vCPUs (AMD EPYC).", "r²SCAN relaxation in a fixed cell, 5 runs (16 k-points, spin-polarised): from 2.9 min (47 atoms, 5 steps) to 3.8 min (47 atoms, 4 steps) on 16 vCPUs (AMD EPYC), summing to 16 min.", "r²SCAN single point, 5 runs (spin-polarised): from 54 s (24 atoms, 6×6×6 k-mesh) to 19 min (47 atoms, 108 k-points) on 16 vCPUs (AMD EPYC), summing to 27 min.", "r²SCAN single point (24 atoms, 32 k-points, spin-polarised): 79 s on 4 vCPUs (AMD EPYC).", "Together these used 12 vCPU-hours.", "Its runs, timed or not, include those on the perfect crystal, but not any shared ones behind its element's energy."]}}